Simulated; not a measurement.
{"formula": "Na3Sr2MoO6", "space_group": "C2/m", "property": "band gap", "method": {"name": "HSE06, without phonons or spin–orbit coupling", "program": "dft", "known_error": "In our one test on a magnet of a 4d or 5d metal HSE06's gap was about 2 eV wider than the measured one, and in 44 magnetic insulators of 3d metals it missed by 0.7 eV on average."}, "notes": ["Whether the gap is direct is judged in the zone of the magnetic cell, which is twice as large as the crystal's primitive cell and folds its bands.", "An atomic sphere holds only a third to three quarters of a 4d or 5d ion's spin.", "The remaining notes are on the crystal's structure and ground state.", "The gap in r²SCAN+U may be too narrow, but a U on Mo or W can also open a gap in a crystal that is really a metal.", "r²SCAN+U can choose the wrong magnetic order, or give one to a crystal that really has none.", "A U can give moments to a compound with one d electron that really has none, as it does the metal SrVO₃, and VO₂, whose ions really pair."], "caution": "Some of these results are doubtful; see the notes after them.", "structure": {"cell": {"a": 5.944, "b": 10.437, "c": 5.806, "beta": 109.41}, "sites": [["Na", "2a", 0, 0, 0], ["Na", "4g", 0, 0.3564, 0], ["Sr", "4h", 0, 0.168, 0.5], ["Mo", "2d", 0, 0.5, 0.5], ["O", "4i", 0.2815, 0, 0.7075], ["O", "8j", 0.2051, 0.3656, 0.7149]], "relaxed_in": "r²SCAN+U (U = 2.7 eV on Mo)", "starting_structure": "a calculated one from the Alexandria database"}, "values": {"band_gap_eV": 1.76, "gap_type": "indirect", "least_direct_gap_eV": 1.82, "sizes_of_the_largest_moments_within_atomic_spheres_μB": {"Mo": 0.55}}, "ground_state": {"method": "r²SCAN+U", "program": "dft", "energy_above_hull_meV_per_atom": 43, "band_gap_eV": 1.35, "magnetic_order": "antiferromagnetic"}, "notes_on_the_results": {"notes": ["HSE06 can hold up moments and open a false gap in a compound of a 4d or 5d metal that is really a metal, as many ruthenates and molybdates are."]}, "run_times": {"this_property": ["HSE06 single point with band energies, 2 runs (24 atoms, 18 k-points, bands at 6 k-points, spin-polarised): 49 s to 2.6 min each on 16 vCPUs (Intel Xeon).", "PBEsol+U single point, 2 runs (24 atoms, 12 k-points, spin-polarised): 9 to 18 s each on 4 vCPUs (Intel Xeon).", "PBEsol+U search for the lowest filling of the orbitals (24 atoms, 12 k-points, spin-polarised, light settings): 1.8 min on 4 vCPUs (Intel Xeon).", "Together these used 64 vCPU-minutes."]}}